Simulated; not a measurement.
{"formula": "CdInSbTe", "space_group": "R3m", "property": "point defect", "of": {"defect": "Sb vacancy"}, "method": {"name": "r²SCAN+rVV10 supercell at one k-point, searched from several starting structures in PBEsol, corrected for its size, and set against HSE06's band edges", "program": "VASP 6.6.1, with our DFT code for the band edges and the permittivity, and pydefect 0.10.1 for the correction", "known_error": "Seven anion vacancies' levels were 0.6 eV from measured ones on average; formation energies were 0.5 eV off for Schottky and Frenkel pairs, nearly all in halides, and a like calculation of neutral oxygen vacancies was 0.8 eV off."}, "notes": ["Only the nearest neighbours are listed, so longer bonds may be left out.", "The remaining notes are on the crystal's structure and ground state.", "The ground state's two gaps alone don't show whether spin–orbit coupling has inverted the bands.", "Without spin–orbit coupling, a narrow gap in r²SCAN+rVV10 of a compound of Sb, Te, Hg or Tl can be too wide as well as too narrow.", "With spin–orbit coupling a gap in r²SCAN+rVV10 is usually too narrow, unless the bands are inverted, so it needn't be nearer the real one than the gap without."], "caution": "Some of these results are doubtful; see the notes after them.", "structure": {"cell": {"a": 4.605, "c": 22.666}, "sites": [["Cd", "3a", 0, 0, 0], ["In", "3a", 0, 0, 0.4961], ["Sb", "3a", 0, 0, 0.123], ["Te", "3a", 0, 0, 0.6217]], "relaxed_in": "r²SCAN+rVV10", "starting_structure": "a calculated one, made by putting other elements into a structure from the Materials Project or the Crystallography Open Database and relaxing it with the learned potential PET-OMat"}, "values": {"host_band_gap_eV": 0.81, "stable_charges": [1, -1], "further_charges_may_be_stable": true, "transition_levels": [{"charges": "+1/-1", "above_valence_band_eV": 0.34, "below_conduction_band_eV": 0.48}], "formation_energy_with_fermi_level_at_valence_band_top_eV": {"+3": 1.79, "+2": 2.03, "+1": 1.7, "0": 2.29, "-1": 2.38, "-2": 3.64, "-3": 4.51}, "formation_energy_with_fermi_level_in_mid_gap_eV": 1.97, "growth_for_these_energies": {"favours_the_defect": "most", "chemical_potentials_from_elements_at_0_K_eV": {"Sb": -0.4}, "in_equilibrium_with": ["the phases into which the crystal would decompose, in its place", "elemental In", "solid InSb from the Materials Project"]}, "opposite_growth": {"chemical_potentials_from_elements_at_0_K_eV": {"Sb": 0.0}, "in_equilibrium_with": ["the phases into which the crystal would decompose, in its place", "elemental Sb"], "adds_to_formation_energy_eV": 0.4}, "capture_of_a_carrier": {"charge_before": 0, "captures": "hole", "zero_phonon_line_eV": 0.6, "relaxation_energy_eV": 0.55, "mean_phonon_energy_meV": 5, "huang_rhys_factor": 116.8, "classical_barrier_to_nonradiative_capture_eV": 0.0, "emission_peak_if_radiative_eV": null, "emission_width_at_300_K_eV": null}}, "ground_state": {"method": "r²SCAN+rVV10", "program": "our DFT code", "energy_above_hull_meV_per_atom": 17, "magnetic_order": "none"}, "notes_on_the_results": {"notes": ["Charges from +3 to −3 were calculated, in a supercell of 48 atoms whose images lie 12.2 Å apart. There, at one mean-value k-point, away from Γ, VASP relaxed 20 defect structures with PBEsol, and then, with r²SCAN+rVV10, the best at each charge that the defect held. A relaxation stops, often at its first step in the second functional, once it is predicted to gain under 4 meV more in the first or 8 meV in the second, and that gain is counted. One that runs out of steps may have up to 50 meV left. The size correction (after Kumagai and Oba) uses a static permittivity of 13.3 to 13.8 by axis. Across a direct gap of only 0.54 eV that permittivity may be too large, and so the correction too small.", "Aligned by the mean electrostatic potential, HSE06's valence-band top lies 0.15 eV below r²SCAN+rVV10's, and its conduction-band bottom 0.15 eV above r²SCAN+rVV10's, whose gap is 0.51 eV with the supercell's settings. These values leave out spin–orbit coupling, which narrows the ground state's gap by 0.23 eV. Unless it is said below, a deep level stays put while those edges move, so its depth changes by that edge's shift.", "The level (+1/−1) takes more than one electron at once (negative U), and there the charge 0 lies 0.26 eV higher.", "At a charge of +1, its nearest Cd (at first 2.79 Å away) moves about 0.8 Å outwards, and its 3 nearest In (at first 2.81 Å away) move by up to 0.7 Å outwards and 0.6 Å inwards. At a charge of −1, one In atom nearby moves 1.2 Å towards the site, and then has 1 Te at 2.95 Å, 2 In at 3.03 Å and 2 Sb at 3.08 Å, while 2 other In atoms move 0.6 Å towards the site.", "At a charge of +3 it or the atoms near it can rearrange, but the best such structure that was found misses being stable by 0.09 eV where it comes nearest: its nearest Cd (at first 2.79 Å away) moves about 0.8 Å outwards, and its 3 nearest In (at first 2.81 Å away) move about 0.7 Å outwards.", "These energies put the crystal 17 meV per atom above its competing phases of other formulas, which is within the functional's error, so it is taken as level with them, which narrows the chemical potentials' range or fixes them.", "At a charge of 0 the defect can capture a hole from the valence-band top, which frees 0.60 eV. The atoms then move, by 16.7 amu^½ Å in mass-weighted distance, and give 0.55 eV to phonons, so the emission peaks at 0.04 eV. By the forces that set off that motion, the phonons' mean energy is 5 meV, and so the Huang–Rhys factor is 117. That makes the band 0.12 eV wide at half its height in the cold, and 0.40 eV at 300 K. The two states' parabolas cross 0.00 eV up, which is the classical barrier to capture without light. Any error in HSE06's gap passes into these energies. This capture is at the level (+1/0), 0.60 eV above the valence-band top and 0.22 eV below the conduction-band bottom. That isn't among the levels above, since the state at a charge of 0 misses being stable by 0.26 eV where it comes nearest. In that state, with one unpaired electron and 38% of the atoms' spin on two In, one In atom nearby moves 1.1 Å towards the site, and then has 1 Te at 2.93 Å, 2 Sb at 3.04 Å and 2 In at 3.21 Å. Stiff modes rule the phonons' mean energy, so the Huang–Rhys factor is a lower bound. By these energies so much of what the capture frees goes to phonons that it would hardly give light, so its peak and width are only for information. In our tests in GaN, this method's emission peaks were 0.15 to 0.9 eV too low.", "With the Fermi level at the valence-band top, Te on Sb's site and a distant vacancy of Te together cost 0.8 eV less, so there this vacancy may turn into such a pair."]}, "run_times": {"this_property": ["Our DFT code, r²SCAN single point, 2 runs (4 atoms): 4 s (64 k-points) and 8 s (256 k-points) on 4 vCPUs (Intel Xeon 6975P-C).", "Our DFT code, r²SCAN single point with band energies, 3 runs (4 atoms, 196 k-points): from 5 s (bands at 3 k-points) to 24 s (bands at 98 k-points) on 4 vCPUs, summing to 34 s.", "Our DFT code, HSE06 single point (4 atoms, 108 k-points): 27 s on 16 vCPUs (AMD EPYC).", "Our DFT code, r²SCAN DFPT Γ-point phonons, permittivity and Born charges with their ground state (4 atoms, 256 k-points, further k-points of its own for the field's response): 2.1 min on 4 vCPUs (Intel Xeon 6975P-C).", "pydefect, finite-size charge corrections, 25 runs: 1 to 4 s each on 4 vCPUs (AMD EPYC), summing to 64 s.", "Its runs, timed or not, include those on the perfect crystal, and any on an element, but not those behind its hull of competing phases."]}}